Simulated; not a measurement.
{"formula": "Ta4C3N", "space_group": "Pm-3m", "property": "lattice thermal conductivity", "of": {"temperature_K": 300}, "method": {"name": "harmonic phonons by finite displacements in r²SCAN", "program": "Our DFT code for the forces and phonopy 4.13 for the interpolation, with our own scripts for the force constants and sums", "known_error": "In our tests of r²SCAN, 11 of 136 crystals with a measured structure had an imaginary mode, and in 7 crystals whose lowest mode was at 20i to 73i cm⁻¹, VASP's lay within 9 cm⁻¹ of it."}, "notes": ["The electrons are smeared by 0.15 eV, which weakens any anomaly that comes from the Fermi surface.", "In a metal an imaginary mode can depend on the functional: in our test on a compound without moments, one of about 70i cm⁻¹ in r²SCAN was a real 75 in PBEsol.", "The k-points can move a metal's low modes far: in our tests a denser mesh raised one by half in one metal, and made a large imaginary one real in another.", "Wavevectors q are in the reciprocal axes of the conventional cell.", "The values leave out spin–orbit coupling."], "caution": "Some of these results are doubtful; see the notes after them.", "structure": {"cell": {"a": 4.445}, "sites": [["Ta", "1a", 0, 0, 0], ["Ta", "3c", 0, 0.5, 0.5], ["C", "3d", 0.5, 0, 0], ["N", "1b", 0.5, 0.5, 0.5]], "relaxed_in": "r²SCAN", "starting_structure": "an ordered model of a disordered alloy, made by putting other elements into a structure from the Materials Project or the Crystallography Open Database and relaxing it with the learned potential PET-OMat"}, "values": {"conductivity_W_per_m_K": null}, "ground_state": {"method": "r²SCAN", "program": "our DFT code", "energy_above_hull_meV_per_atom": 81, "magnetic_order": "none"}, "notes_on_the_results": {"notes": ["No conductivity was calculated, since the Boltzmann equation needs every phonon to be real.", "The imaginary modes weren't calculated again with more k-points, although too few can make one where the bands are steep.", "There are imaginary modes at 2 of the 5 wavevectors that were calculated. The lowest calculated mode is 57i cm⁻¹ at q = (1/4, 1/4, 1/4). It has 96% of its kinetic energy on Ta, and moves the atoms mostly across the wavevector. So the crystal, as calculated, would distort at 0 K, unless zero-point motion prevents it. Heat can make such a structure stable, which harmonic phonons can't show."]}, "run_times": {"this_property": ["Our DFT code, r²SCAN single point (8 atoms, 1,024 k-points): 10 s on 4 vCPUs (AMD EPYC).", "Our DFT code, r²SCAN single point, 13 runs: from 13 s (8 atoms, 1,024 k-points) to 78 s (32 atoms, 256 k-points) on 16 vCPUs (AMD EPYC), summing to 7.9 min.", "phonopy, phonon spectrum and thermal properties from given force constants (8 atoms): 1 s on 4 vCPUs (AMD EPYC).", "phonopy, phonon density of states from given force constants (8 atoms): 2 s on 4 vCPUs (AMD EPYC).", "Together these used 2.1 vCPU-hours."]}}